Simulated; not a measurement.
{"formula": "C5H5AgClN3O3", "space_group": "P2_12_12", "property": "point defect", "of": {"defect": "S on O's site", "site": ["O", "4c", 0.1791, 0.7773, 0.5021]}, "method": {"name": "r²SCAN+rVV10 supercell at one k-point, searched from several starting structures in PBEsol, corrected for its size, and set against HSE06's band edges", "program": "VASP 6.6.1, with our DFT code for the band edges and the permittivity, and pydefect 0.10.1 for the correction"}, "notes": ["Charges from +2 to −2 were calculated, in a supercell of 144 atoms whose images lie 11.2 Å apart. There, at one mean-value k-point, away from Γ, VASP relaxed 16 defect structures with PBEsol, and then, with r²SCAN+rVV10, the best at each charge that the defect held. A relaxation stops, often at its first step in the second functional, once it is predicted to gain under 4 meV more in the first or 8 meV in the second, and that gain is counted. One that runs out of steps may have up to 50 meV left. The size correction (after Kumagai and Oba) uses a static permittivity taken as 4.1 to 4.6 by axis. In our DFT code's perturbation theory with r²SCAN a polar vibration is too near zero in frequency to fix the permittivity, and that vibration is taken as real and very soft. Of three sites it is on the one that is lowest at a charge of 0, by 0.13 and 0.29 eV in PBEsol. Its other charges were started only there, and on another site its levels may differ.", "An electron that might trap itself beside it wasn't sought. Only the nearest neighbours are listed, so longer bonds may be left out.", "The remaining notes are on the crystal's structure and ground state.", "r²SCAN+rVV10 puts Cu's and Ag's filled d levels too high, so such a compound's gap is typically 0.6 to 1.1 eV too narrow, and can close."], "caution": "Some of these results are doubtful; see the notes after them.", "structure": {"cell": {"a": 7.677, "b": 13.062, "c": 8.171}, "sites": [["Ag", "4c", 0.1007, 0.2337, 0.2965], ["C", "4c", 0.085, 0.6528, 0.009], ["C", "4c", 0.1618, 0.5817, 0.2548], ["C", "4c", 0.1869, 0.5847, 0.9178], ["C", "4c", 0.2238, 0.0101, 0.9927], ["C", "4c", 0.2357, 0.0094, 0.8235], ["O", "4c", 0.1268, 0.3969, 0.5315], ["O", "4c", 0.1245, 0.9058, 0.3423], ["O", "4c", 0.1791, 0.7773, 0.5021], ["N", "4c", 0.0718, 0.6521, 0.1702], ["N", "4c", 0.2061, 0.5954, 0.7494], ["N", "4c", 0.2272, 0.86, 0.4376], ["H", "4c", 0.0949, 0.6162, 0.6902], ["H", "4c", 0.1461, 0.5834, 0.3861], ["H", "4c", 0.1465, 0.9537, 0.0575], ["H", "4c", 0.1678, 0.9517, 0.7526], ["H", "4c", 0.2599, 0.5314, 0.698], ["Cl", "4c", 0.0298, 0.2536, 0.9042]], "relaxed_in": "r²SCAN+rVV10", "starting_structure": "a measured one from the Crystallography Open Database"}, "values": {"stable_charges": null, "transition_levels": null, "formation_energy_with_fermi_level_at_valence_band_top_eV": null, "formation_energy_with_fermi_level_in_mid_gap_eV": null}, "ground_state": {"method": "r²SCAN+rVV10", "program": "our DFT code", "energy_above_hull_meV_per_atom": 459, "magnetic_order": "none"}, "notes_on_the_results": {"notes": ["The band edges are HSE06's, by our DFT code, 3.7 eV apart. Aligned by the mean electrostatic potential, HSE06's valence-band top lies 0.61 eV below r²SCAN+rVV10's, and its conduction-band bottom 0.43 eV above r²SCAN+rVV10's, whose gap is 2.68 eV with the supercell's settings. Unless it is said below, a deep level stays put while those edges move, so its depth changes by that edge's shift.", "The defect's levels aren't settled, since at a charge of +2 and −2 a run didn't finish or didn't settle.", "The study goes on without counting those runs of the defect, so none of the numbers below is settled. That leaves no calculated state at a charge of +2, though one there may be stable. It may lie far lower, so any formation energy below may be far too high, and any charge beyond those that were calculated is a guess. As the Fermi level rises through the gap, the defect's charge goes from 0 to −1. (0/−1) lies 3.26 eV above the valence-band top and 0.46 eV below the conduction-band bottom.", "At a charge of 0, it has 1 N at 1.70 Å, where O had 1 N at 1.26 Å, and lies 0.5 Å off the site. At a charge of −1, with one unpaired electron and 87% of the atoms' spin on one N and two O, it has 1 N at 1.81 Å, where O had 1 N at 1.26 Å, and lies 0.7 Å off the site.", "Formation energy, not settled: −0.27 eV with the Fermi level in mid-gap (−0.27 eV at the valence-band top and −0.73 eV at the conduction-band bottom), with chemical potentials, counted from the elements at 0 K, of −0.36 eV for S and −2.08 eV for O, in equilibrium with elemental Ag, elemental C, solid AgCl from the Materials Project, solid CO₂ from the Materials Project, solid C₃H₃O₃N₃ from the Materials Project and solid Ag₅S₂Cl (structure by analogy). By these energies the crystal can't form from Cl₂, H₂, N₂ and O₂ at 1000 K and 1 bar (−1.20 eV for Cl, −0.71 eV for H, −1.03 eV for N and −1.10 eV for O), so, of the growths that its competing phases allow, the one that needs the least of those gases is taken, whether or not it is the best. Where the energy is below zero, the defect would form until it had moved the Fermi level. These energies put the crystal 459 meV per atom above its competing phases of other formulas, so it is taken as level with them, which narrows the chemical potentials' range or fixes them.", "At a charge of −1 the defect can capture a hole from the valence-band top, which frees 3.26 eV. Its luminescence isn't settled, since its levels aren't, so these numbers are only for information. The atoms then move, by 3.9 amu^½ Å in mass-weighted distance, and give 1.13 eV to phonons, so the emission peaks at 2.13 eV. Of that relaxation, 0.18 eV is the correction for the cell's size, mostly for the ions' polarisation beyond it. The motion and its forces are only those within the cell. By the forces that set off that motion, the phonons' mean energy is 95 meV, and so the Huang–Rhys factor is 12. That makes the band 0.77 eV wide at half its height in the cold, and 0.79 eV at 300 K. The two states' parabolas cross 1.00 eV up, which is the classical barrier to capture without light. Any error in HSE06's gap passes into these energies.", "At a charge of +2 and −2 at least one starting structure didn't settle, or rearranged the whole cell, and is left out.", "The remaining notes are on the crystal's structure and ground state.", "Its volume ends 5% smaller than in the measured structure from which it began. The calculation leaves out thermal and zero-point expansion."], "on_the_method": {"known_error": "This sort of defect wasn't checked systematically, but donors' levels deeper than 0.1 eV were 0.4 eV from measured ones on average, and anion vacancies' 0.6 eV; formation energies were 0.5 eV off for Schottky and Frenkel pairs, nearly all in halides, and a like calculation of neutral oxygen vacancies was 0.8 eV off."}}, "run_times": {"this_property": ["Our DFT code, r²SCAN single point, 2 runs (72 atoms): 15 s (18 k-points) and 33 s (75 k-points) on 16 vCPUs (AMD EPYC).", "Our DFT code, r²SCAN single point with band energies, 4 runs (72 atoms): from 19 s (18 k-points, bands at 7 k-points) to 28 s (18 k-points, bands at 20 k-points) on 16 vCPUs (AMD EPYC), summing to 1.7 min.", "Our DFT code, HSE06 single point with band energies (72 atoms, 8 k-points, bands at 3 k-points): 4.2 min on 32 vCPUs (AMD EPYC).", "Our DFT code, r²SCAN DFPT Γ-point phonons, permittivity and Born charges with their ground state (72 atoms, 18 k-points, further k-points of its own for the field's response): 9.2 min on 16 vCPUs (AMD EPYC).", "pydefect, finite-size charge corrections, 13 runs: 2 to 4 s each on 4 vCPUs, summing to 36 s.", "Its runs, timed or not, include those on the perfect crystal, and any on an element, but not those behind its hull of competing phases."]}}